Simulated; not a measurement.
{"material": "amorphous As₂₁Se₆₇S₁₂", "family": "infrared chalcogenide glasses", "design": {"base": "Se", "second": "As", "second_percent": 21, "third": "S", "third_percent": 12, "fourth": null, "fourth_percent": 0}, "nominal_atomic_percent": {"As": 21.0, "S": 12.0, "Se": 67.0}, "method": "One cell of this glass, which learned potentials quenched from the melt and DFT then relaxed. One cell's values scatter about the glass's. The melts were cooled under a load, which was chosen to bring six trial glasses near their measured densities. So fast a quench leaves more disorder than a real glass has, and the composition may really crystallise or unmix. VASP then calculated the cells in r²SCAN+rVV10 at one k-point, without spin. A cell counts as relaxed if no force is over 0.15 eV/Å. A learned potential proposes how the ions follow a strain or a field, and directions in which it slides are pinned. That can leave one cell's modulus a fifth too high. The moduli are Voigt's averages, an upper bound. Neighbours are counted within 0.4 Å of the sum of their covalent radii but not across four-membered rings, and their means are over the atoms. The mean bond length averages each kind of bond's median. The formation energy is from the elements' crystals and molecules, whose runs had their own cutoff and k-meshes, with no correction. The electrons' responses are plain r²SCAN's. The spectrum is of independent electrons on a finer mesh, with the empty bands raised by HSE06's shift. Tauc's line is fitted where α is 100,000 to 400,000 per cm. The index is at 1550 nm, from that spectrum alone. The index leaves out the defects' absorption, below the Tauc gap or under 0.25 eV in r²SCAN. A nearly gapless cell's index can be a fifth from the others'.", "check_against_measurements": {"summary": "Against measurements on chalcogenide films and glasses, this method's mean error, and its root-mean-square error in a change, were: density 3% low and 4% (32 cases, and 1 with no value); Young's modulus 14% low and 20% (32 cases); index 7% high and 11% (18 cases); dielectric constant κ 4% high and 24% (8 cases, and 2 with no value); Tauc gap 22% low and 29% (27 cases). Over amorphous materials of all sorts, they were 1% high and 2% for 50 bond lengths, and 1% high and 13% for 53 coordination numbers. Between like materials the Tauc gap did no better than predicting no change. There were too few cases to judge dielectric constant κ. No formation energy or thermal conductivity was compared.", "properties": {"density": {"bar": "met", "least_change_taken_as_resolved": "10%"}, "Young's modulus": {"bar": "missed, with an error in a change of 20%, against a bar of 13% and 44% for predicting no change", "least_change_taken_as_resolved": "22%"}, "refractive index": {"bar": "missed, with an error in a change of 11%, against a bar of 3.5% and 22% for predicting no change", "least_change_taken_as_resolved": "13%"}, "mean bond length": {"bar": "missed, with an error in a change of 2.7% among films, against a bar of 2% and 22% for predicting no change", "least_change_taken_as_resolved": "4%"}, "mean coordination number": {"bar": "missed, with an error in a change of 13% (15% among films), against a bar of 10% and 69% for predicting no change", "least_change_taken_as_resolved": "17%"}}, "failed": {"Tauc gap, between like materials": "an error in a change of 29%, against a bar of 9% and 24% for predicting no change"}}, "atoms_in_the_cell": {"As": 20, "S": 12, "Se": 65}, "density_g_per_cm3": 4.045, "youngs_modulus_gpa": 12.296, "mean_coordination": 2.206, "mean_bond_length_angstrom": 2.361, "formation_energy_ev_per_atom": 0.024, "refractive_index": 2.61, "tauc_gap_ev": 1.59, "bulk_modulus_gpa": 11.146, "shear_modulus_gpa": 4.671, "hse06_gap_between_levels_at_gamma_ev": 2.047, "failures": ["It gave no response to a field. The electrons didn't reach self-consistency."], "structure_from_the_learned_potential": {"cubic_cell_side_angstrom": 14.216, "positions_angstrom": {"As": [[1.88, 4.342, 13.12], [7.664, 1.615, 6.188], [9.456, 12.524, 7.394], [12.387, 0.299, 5.901], [8.466, 5.544, 4.628], [13.851, 11.095, 11.573], [12.174, 11.34, 3.44], [11.898, 10.379, 0.068], [9.627, 9.881, 9.306], [10.708, 8.759, 6.241], [5.929, 6.149, 11.735], [9.33, 13.048, 4.021], [4.402, 8.677, 0.234], [4.596, 1.501, 9.316], [6.229, 13.244, 11.721], [2.72, 11.513, 13.709], [10.737, 3.206, 7.437], [5.369, 6.907, 8.332], [12.967, 5.937, 5.607], [14.032, 5.522, 10.066]], "S": [[10.955, 0.807, 12.948], [3.789, 13.464, 6.351], [9.647, 10.212, 11.551], [9.083, 11.336, 5.476], [10.269, 11.868, 2.34], [12.977, 9.835, 1.975], [11.125, 11.428, 8.524], [5.964, 0.739, 0.222], [8.163, 2.085, 2.538], [9.643, 2.479, 5.561], [1.732, 5.482, 0.872], [5.695, 10.429, 0.861]], "Se": [[8.032, 1.329, 8.588], [2.266, 4.263, 6.659], [2.278, 9.601, 0.913], [4.299, 2.443, 11.511], [5.877, 11.447, 4.039], [6.672, 7.834, 10.169], [13.662, 13.13, 2.699], [10.472, 6.769, 7.622], [5.811, 5.517, 0.87], [1.355, 2.887, 3.408], [4.536, 8.732, 5.331], [7.962, 7.715, 3.726], [3.805, 0.596, 14.192], [3.261, 6.584, 9.477], [11.495, 4.276, 12.597], [0.395, 11.529, 6.28], [12.084, 5.831, 1.819], [7.166, 10.357, 13.428], [13.383, 9.143, 12.91], [1.376, 0.148, 10.782], [10.364, 1.268, 8.803], [9.833, 2.704, 12.37], [1.023, 6.225, 6.451], [2.879, 4.507, 2.453], [8.933, 4.023, 1.604], [12.926, 2.525, 6.69], [12.562, 0.796, 3.521], [5.036, 13.353, 9.663], [7.154, 13.08, 2.946], [0.435, 9.189, 8.792], [4.795, 7.261, 2.129], [2.225, 8.897, 4.905], [13.831, 5.687, 3.348], [6.26, 3.559, 6.683], [0.212, 5.946, 12.428], [3.994, 1.281, 5.545], [2.683, 1.004, 3.531], [8.339, 5.995, 7.065], [4.994, 9.165, 7.59], [13.016, 8.382, 5.697], [10.146, 8.636, 0.232], [11.262, 3.655, 1.338], [0.385, 13.826, 6.575], [7.186, 4.485, 10.549], [1.622, 10.167, 10.591], [7.796, 11.359, 8.728], [9.309, 13.702, 13.398], [7.372, 6.563, 13.661], [10.028, 8.045, 12.209], [0.611, 2.374, 13.786], [6.555, 2.771, 12.045], [11.761, 4.755, 10.201], [0.522, 12.468, 13.341], [2.869, 4.33, 9.0], [6.181, 4.647, 4.607], [2.251, 1.238, 8.87], [10.301, 7.972, 4.007], [13.061, 7.711, 9.649], [1.567, 11.052, 4.221], [6.069, 2.17, 2.042], [5.784, 10.894, 11.615], [5.713, 12.399, 6.179], [14.121, 1.779, 11.643], [3.118, 13.001, 1.335], [8.621, 13.109, 11.165]]}}, "structure_relaxed_by_dft": {"cubic_cell_side_angstrom": 14.228, "positions_angstrom": {"As": [[1.928, 4.391, 13.212], [7.857, 1.735, 6.048], [9.388, 12.467, 7.347], [12.527, 0.22, 6.002], [8.036, 5.901, 4.602], [13.886, 11.099, 11.519], [12.265, 11.36, 3.359], [11.934, 10.294, 0.025], [9.754, 9.813, 9.268], [10.461, 8.551, 6.205], [5.944, 6.188, 11.782], [9.392, 13.013, 4.005], [4.379, 8.671, 0.29], [4.692, 1.425, 9.263], [6.302, 13.274, 11.707], [2.717, 11.506, 13.751], [10.899, 3.102, 7.484], [5.124, 6.945, 8.429], [13.02, 5.977, 5.953], [14.056, 5.508, 10.075]], "S": [[10.986, 0.931, 12.857], [3.923, 13.504, 6.407], [9.648, 10.1, 11.514], [9.214, 11.259, 5.402], [10.363, 11.914, 2.271], [13.013, 9.777, 1.941], [11.115, 11.506, 8.5], [5.996, 0.706, 0.308], [8.062, 2.125, 2.768], [9.959, 2.329, 5.535], [1.58, 5.435, 1.001], [5.666, 10.438, 0.893]], "Se": [[8.061, 1.553, 8.53], [2.219, 4.214, 6.83], [2.262, 9.614, 0.983], [4.353, 2.325, 11.463], [5.95, 11.425, 4.076], [6.583, 7.872, 10.151], [13.767, 13.205, 2.693], [9.941, 6.524, 7.424], [5.757, 5.474, 0.797], [1.446, 2.772, 3.49], [4.468, 8.778, 5.385], [7.956, 7.837, 3.167], [3.846, 0.577, 14.189], [3.097, 6.55, 9.703], [11.379, 4.504, 12.586], [0.515, 11.489, 6.284], [12.107, 5.686, 2.049], [7.152, 10.314, 13.478], [13.407, 9.124, 12.817], [1.422, 0.177, 10.77], [10.346, 1.192, 8.828], [9.811, 2.837, 12.367], [1.183, 6.244, 6.465], [2.84, 4.538, 2.538], [8.882, 4.008, 1.764], [13.114, 2.411, 6.87], [12.554, 0.741, 3.601], [5.165, 13.295, 9.607], [7.178, 13.042, 2.932], [0.384, 9.221, 8.714], [4.841, 7.208, 2.149], [2.186, 8.833, 4.725], [13.755, 5.444, 3.671], [6.761, 3.803, 6.712], [0.302, 5.997, 12.413], [4.186, 1.316, 5.616], [2.952, 1.031, 3.57], [7.832, 7.27, 6.663], [4.657, 9.195, 7.683], [12.878, 8.367, 5.76], [10.211, 8.522, 0.17], [11.175, 3.629, 1.388], [0.57, 13.783, 6.492], [7.179, 4.525, 10.568], [1.623, 10.131, 10.515], [7.827, 11.15, 8.654], [9.394, 13.79, 13.34], [7.398, 6.532, 13.696], [10.089, 7.927, 12.152], [0.594, 2.419, 13.743], [6.573, 2.797, 12.062], [11.692, 4.924, 10.218], [0.535, 12.454, 13.319], [2.866, 4.274, 9.196], [5.853, 4.79, 4.76], [2.326, 1.202, 8.838], [10.243, 7.922, 3.849], [13.059, 7.673, 9.596], [1.585, 11.011, 4.152], [6.014, 2.152, 2.123], [5.795, 10.932, 11.671], [5.805, 12.379, 6.224], [14.171, 1.829, 11.585], [3.08, 13.036, 1.345], [8.676, 13.061, 11.167]]}}, "run_times": ["melt and quench on a learned NEP in LAMMPS, and an anneal on PET-MAD-S 1.6, 6 runs (97 to 103 atoms): 702 to 1,269 s each on 4 vCPUs (AMD EPYC, Intel Xeon).", "r²SCAN+rVV10 relaxation in VASP, 6 runs (97 to 103 atoms): 643 to 16,929 s each on 16 vCPUs (AMD EPYC, Intel Xeon).", "r²SCAN response to a field in VASP, with no result: 6,234 s on 16 vCPUs (AMD EPYC).", "r²SCAN+rVV10 elastic constants in VASP, 5 runs (97 to 103 atoms): 649 to 1,510 s each on 16 vCPUs (AMD EPYC, Intel Xeon).", "HSE06 levels in VASP, 4 runs (97 to 103 atoms): 227 to 313 s each on 16 vCPUs (AMD EPYC).", "r²SCAN optical spectrum in VASP, 4 runs (97 to 103 atoms): 638 to 1,102 s each on 16 vCPUs (AMD EPYC).", "r²SCAN response to a field in VASP, 3 runs (97 to 103 atoms): 1,921 to 3,626 s each on 16 vCPUs (AMD EPYC, Intel Xeon).", "r²SCAN+rVV10 force constants in VASP, 3 runs (97 to 103 atoms): 582 to 1,128 s each on 16 vCPUs (AMD EPYC, Intel Xeon)."]}